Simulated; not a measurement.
{"formula": "TaV5Ir2", "space_group": "P-4m2", "property": "electric field gradients and quadrupole couplings", "method": {"name": "r²SCAN", "program": "dft", "known_error": "These runs use's own PAW data, which differ from the ground state's."}, "notes": ["The gradients are for atoms at rest. Vzz is the tensor's principal value of largest size. A coupling is the size of eQVzz/h, for the isotope's tabulated quadrupole moment Q (Stone, IAEA, INDC(NDS)-0833, 2021). A site's number counts its element's sites in the structure's order.", "Spin–orbit coupling is left out, which can move the gradients at and beside Ta and Ir. In our tests it moved some heavy elements' by next to nothing, and Bi's in Bi₂Se₃ by over half."], "caution": "Some of these results are doubtful; see the notes after them.", "structure": {"cell": {"a": 4.811, "c": 4.871}, "sites": [["Ta", "1a", 0, 0, 0], ["V", "1d", 0, 0, 0.5], ["V", "4k", 0.2513, 0.5, 0.253], ["Ir", "2g", 0, 0.5, 0.7448]], "relaxed_in": "r²SCAN", "starting_structure": "a calculated one from the Open Quantum Materials Database"}, "values": {"sites": {"Ta": {"Vzz_1e21_V_per_m2": 22.5, "asymmetry": 0.0, "isotope": "181Ta", "quadrupole_coupling_size_MHz": 1724, "highest_NQR_line_MHz": 369}, "V1": {"Vzz_1e21_V_per_m2": 0.39, "asymmetry": 0.0, "isotope": "51V", "quadrupole_coupling_size_MHz": 0.495, "highest_NQR_line_MHz": 0.106}, "V2": {"Vzz_1e21_V_per_m2": -0.78, "asymmetry": 0.82, "isotope": "51V", "quadrupole_coupling_size_MHz": 0.981, "highest_NQR_line_MHz": 0.195}, "Ir": {"Vzz_1e21_V_per_m2": -3.41, "asymmetry": 0.1, "Vzz_axis": "at right angles to c", "isotope": "191Ir", "quadrupole_coupling_size_MHz": 67.3, "highest_NQR_line_MHz": 33.7}}}, "ground_state": {"method": "r²SCAN", "program": "dft", "energy_above_hull_meV_per_atom": 31, "magnetic_order": "none"}, "notes_on_the_results": {"notes": ["Among the atoms of Ir, Vzz lies along 2 different directions.", "By Löwdin's projections in the DFT code, Ir's d orbitals hold 7.85 electrons, and dxy + dx²−y² − (dxz + dyz)/2 − dz² is 0.00, with z along the axis of Vzz. These counts move charge from anions to cations, so they compare only between sites with like neighbours, and to about 0.03 electron. A positive imbalance makes Vzz more positive, but uneven p orbitals, which aren't counted, often outweigh it.", "The gradient at Ir is less sure than the known error says.", "At Ta, V1 and V2, a coarser mesh of k-points may change the gradient by up to a quarter, or by 0.04 × 10²¹ V/m² where it is small.", "Where the asymmetry is near 1, Vzz's sign and axis say little."]}, "run_times": {"this_property": ["r²SCAN single point with electric field gradients (8 atoms, 3,528 k-points): 3.3 min on 4 vCPUs (Intel Xeon).", "r²SCAN single point with electric field gradients on a coarser k-mesh as a check (8 atoms, 1,694 k-points): 3.3 min on 4 vCPUs (Intel Xeon).", "r²SCAN single point (8 atoms, 700 k-points): 25 s on 4 vCPUs (AMD EPYC).", "Together these used 28 vCPU-minutes."]}}